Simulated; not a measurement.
{"formula": "K4CuZn3F12", "space_group": "Im-3m", "property": "refractive index and optical absorption", "method": {"name": "r²SCAN by independent particles, moved to HSE06's gap, without excitons, local fields, phonons or spin–orbit coupling", "program": "dft", "known_error": "We have no test on magnets, and in our tests on 54 other crystals with direct gaps over 1.2 eV, it missed the refractive index measured below the gap by 3% on average."}, "notes": ["The onsets share the error of HSE06's gap. In our tests on 44 magnetic insulators of 3d metals, HSE06 missed the measured gap, mostly an edge of absorption, by 0.7 eV on average, and was usually too wide.", "The remaining notes are on the crystal's structure and ground state.", "r²SCAN can choose the wrong magnetic order, or give one to a crystal that really has none."], "caution": "Some of these results are doubtful; see the notes after them.", "values": {"refractive_index_at_long_wavelengths": 1.46, "electronic_permittivity": 2.14, "refractive_index_at_589_nm": 1.47, "abbe_number": 82, "onset_of_direct_absorption_at_1_per_μm_eV": 4.18, "onset_above_band_gap_eV": 0.09, "onset_of_direct_absorption_at_10_per_μm_eV": 6.54, "direct_absorption_at_589_nm_per_μm": 0, "efficiency_of_an_ideal_solar_cell_0.5_μm_thick_by_direct_absorption_percent": 0.0}, "structure": {"cell": {"a": 8.09}, "sites": [["K", "8c", 0.25, 0.25, 0.25], ["Cu", "2a", 0, 0, 0], ["Zn", "6b", 0, 0.5, 0.5], ["F", "12d", 0.25, 0, 0.5], ["F", "12e", 0.2496, 0, 0]], "relaxed_in": "r²SCAN", "starting_structure": "a calculated one from the Alexandria database"}, "ground_state": {"method": "r²SCAN", "program": "dft", "energy_above_hull_meV_per_atom": 11, "magnetic_order": "antiferromagnetic", "kind_of_order_is_decided_in_this_method": false}, "notes_on_the_results": {"notes": ["Every transition is moved up by 3.11 eV, which makes the least direct gap 4.15 eV, as in HSE06. The band gap in HSE06 is 4.09 eV, and without phonons nothing is absorbed between the two. The calculated cell, of 40 atoms, is nearly 8 copies of a smaller one, whose bands it folds together, so the least direct gap here may be an indirect gap of that smaller cell.", "The transition across r²SCAN's least direct gap is forbidden or nearly so: its Kane energy 2|p|²/m is under 0.01 eV. No transition at that point up to 3.0 eV higher has a mean Kane energy of 1 eV.", "Some polarisation reaches 1 per μm at 4.16 eV, but from 4.98 to 5.46 eV none does, and only at 5.58 eV do they all. In between, the strongest absorption falls back to 0.00 per μm, at 4.42 eV.", "Up to 11 eV, the mean ε₂, smoothed by 0.1 eV, has a peak of 0.41 at 6.6 eV.", "The shift exceeds the gap that it corrects, so the strength of the absorption near the edge is uncertain. Where that absorption is strong, the index is uncertain too, even at long wavelengths. In a magnet one shift for all transitions is crude, and those within an ion's own shell, which colour many such crystals, are missing. Its magnetic order, with its orbitals, has less symmetry than the given structure, and so adds to any difference between polarisations. Domains, or warmth, would average that part out.", "The order of its spins splits polarisations that the given structure makes alike, so the spread of the onsets is unsure, and the birefringence may owe something to that order.", "A weaker band lies below the main absorption, and the onset at 1 per μm may be either's.", "The remaining notes are on the crystal's structure and ground state.", "The magnetic order is undecided, since the lowest states are too close to rank with confidence. The spins lie 7.0 Å or more apart and hardly couple, so they would be paramagnetic at all but the lowest temperatures.", "A distortion to a lower symmetry strains the crystal by up to 1.2% and shifts atoms by up to 0.09 Å, which is averaged out in the structure that is given.", "Without a U, the gap in r²SCAN of a compound with moments on an open d shell can be several times too narrow."]}, "run_times": {"this_property": ["HSE06 single point with band energies (40 atoms, 18 k-points, bands at 5 k-points, spin-polarised): 68 s on 32 vCPUs (Intel Xeon).", "r²SCAN single point with independent-particle optics (40 atoms, 96 k-points, 48-point k-mesh for the optics, 290 bands, k·p interpolation between the k-points, spin-polarised): 3.2 min on 16 vCPUs (Intel Xeon).", "r²SCAN single point with independent-particle optics (40 atoms, 96 k-points, 1 k-point for the optics, 51 empty bands, spin-polarised): 71 s on 16 vCPUs (Intel Xeon).", "Together these used 1.8 vCPU-hours."]}}